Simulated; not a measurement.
{"formula": "V3B2", "space_group": "P4/mbm", "property": "surface energy and work function", "of": {"face": "(1 0 0)", "termination": "V, with B at 0.38 Å beneath it as cut"}, "method": {"name": "r²SCAN on a slab", "program": "dft", "known_error": "In our r²SCAN tests, work functions were 0.2 eV too low on average and up to 0.7 (37 faces of 16 crystals), and five elements' mean surface energies within 21% of measurement; compounds' are untested."}, "notes": ["The surface stress is rough: in our test on one face of a metal, it went from 0.8 to 1.9 N/m with the mesh and the thickness.", "The cut breaks 46.7 V–V (2.58 to 2.97 Å) and 35.0 V–B (2.27 to 2.31 Å) bonds per nm², for the two new faces together.", "The slab is bare and stoichiometric. A learned potential (PET-OMat) chose its cut and starting positions, from which r²SCAN relaxed it. A reconstruction may have been missed, and no other thickness was tried."], "values": {"surface_energy_J_per_m2": 4.2, "work_function_eV": 4.09, "tensile_surface_stress_averaged_over_directions_N_per_m": 1.9, "outer_atoms_move_out_from_slab_middle_A": {"V": -0.14}}, "structure": {"cell": {"a": 5.701, "c": 3.007}, "sites": [["V", "2a", 0, 0, 0], ["V", "4h", 0.1783, 0.6783, 0.5], ["B", "4g", 0.3892, 0.8892, 0]], "relaxed_in": "r²SCAN", "starting_structure": "a measured one from the Crystallography Open Database", "slab": {"atoms": 30, "thickness_A": 17.1, "surface_cell": {"a": 3.01, "b": 5.7, "gamma": 90.0}}}, "ground_state": {"method": "r²SCAN", "program": "dft", "energy_above_hull_meV_per_atom": 0, "magnetic_order": "none"}, "notes_on_the_results": {"notes": ["Another cut of this face gives 4.13 J/m²."]}, "run_times": {"this_property": ["The learned potential PET-OMat, first guess at the structure, which DFT may not use (10 atoms): 14 s on 4 vCPUs (AMD EPYC).", "The learned potential PET-OMat, screening and relaxations of candidate slabs, 3 runs (at most 112 atoms): from 39 s (1 face) to 2.8 min (11 faces) on 16 vCPUs (AMD EPYC), summing to 4.1 min.", "r²SCAN relaxation in a fixed cell, 4 runs (cell with vacuum): from 80 s (30 atoms, 60 k-points, 5 steps) to 13 min (60 atoms, 48 k-points, 5 steps) on 16 vCPUs, summing to 19 min.", "r²SCAN single point, 8 runs: from 7 s (10 atoms, 2,160 k-points) to 75 s (60 atoms, 90 k-points, cell with vacuum) on 16 vCPUs (AMD EPYC), summing to 4.3 min.", "Together these used 7.4 vCPU-hours.", "These runs were for 4 cuts of its faces together."]}}